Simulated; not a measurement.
{"material": "amorphous Al₇₃Si₂₇ oxynitride with 26% N", "family": "silicate glasses and oxynitrides", "design": {"base": "Al", "second": "Si", "second_percent": 27, "third": null, "third_percent": 0, "fourth": null, "fourth_percent": 0, "nitrogen": 26}, "nominal_atomic_percent": {"Al": 29.83, "N": 15.37, "O": 43.76, "Si": 11.03}, "method": "One cell of this glass, which learned potentials quenched from the melt and DFT then relaxed. One cell's values scatter about the glass's. Springs kept the hot anions from pairing. So fast a quench leaves more disorder than a real glass has, and the composition may really crystallise or unmix. VASP then calculated the cells in r²SCAN+rVV10 at one k-point, without spin. A cell counts as relaxed if no force is over 0.15 eV/Å. A learned potential proposes how the ions follow a strain or a field, and directions in which it slides are pinned. That can leave one cell's modulus a fifth too high. The moduli are Voigt's averages, an upper bound. Neighbours are counted within 1.32 times the cation's usual distance to its three nearest anions, and their means are over the cations. The mean bond length averages each kind of bond's median. The formation energy is from the elements' crystals and molecules, whose runs had their own cutoff and k-meshes, with no correction. The electrons' responses are plain r²SCAN's. The spectrum is of independent electrons on a finer mesh, with the empty bands raised by HSE06's shift. Tauc's line is fitted where α is 30,000 to 200,000 per cm, and no gap is given where it ends well below the cells' lowest transitions. The index is at 633 nm, from ε∞ in a finite field, with that spectrum's dispersion.", "check_against_measurements": {"summary": "Against measurements on dense films and bulk glasses of oxides and oxynitrides, this method's mean error, and its root-mean-square error in a change, were: density 1% low and 5% (45 cases); Young's modulus 18% low and 21% (29 cases); index 1% high and 3% (34 cases); dielectric constant κ 3% low and 37% (76 cases); Tauc gap 13% low and 23% (31 cases, and 1 with no value). Over amorphous materials of all sorts, they were 1% high and 2% for 50 bond lengths, and 1% high and 13% for 53 coordination numbers. No formation energy or thermal conductivity was compared.", "properties": {"density": {"bar": "met", "least_change_taken_as_resolved": "12%"}, "Young's modulus": {"bar": "missed, with an error in a change of 21% (23% among films), against a bar of 11% and 64% for predicting no change", "least_change_taken_as_resolved": "26%"}, "refractive index": {"bar": "missed, with an error in a change of 4.1% among films, against a bar of 3.5% and 19% for predicting no change", "least_change_taken_as_resolved": "7%"}, "dielectric constant κ": {"bar": "missed, with an error in a change of 37% (45% among films), against a bar of 15% and 90% for predicting no change", "least_change_taken_as_resolved": "45%"}, "Tauc gap": {"bar": "missed, with an error in a change of 23%, against a bar of 9% and 39% for predicting no change", "least_change_taken_as_resolved": "26%"}, "mean bond length": {"bar": "missed, with an error in a change of 2.7% among films, against a bar of 2% and 22% for predicting no change", "least_change_taken_as_resolved": "4%"}, "mean coordination number": {"bar": "missed, with an error in a change of 13% (15% among films), against a bar of 10% and 69% for predicting no change", "least_change_taken_as_resolved": "17%"}}}, "atoms_in_the_cell": {"Al": 29, "N": 15, "O": 43, "Si": 11}, "density_g_per_cm3": 3.1, "youngs_modulus_gpa": 181.051, "mean_coordination": 4.35, "mean_bond_length_angstrom": 1.794, "formation_energy_ev_per_atom": -2.627, "static_dielectric_constant": 9.036, "refractive_index": 1.764, "tauc_gap_ev": 5.151, "bulk_modulus_gpa": 134.243, "shear_modulus_gpa": 70.988, "electronic_dielectric_constant": 3.053, "hse06_gap_between_levels_at_gamma_ev": 4.733, "failures": [], "structure_from_the_learned_potential": {"cubic_cell_side_angstrom": 10.218, "positions_angstrom": {"Al": [[2.169, 8.54, 7.511], [8.785, 2.33, 8.624], [6.437, 4.003, 3.754], [4.26, 3.707, 6.056], [7.869, 9.879, 4.137], [5.23, 1.961, 0.651], [2.695, 5.778, 1.043], [9.014, 5.1, 5.033], [1.637, 8.814, 0.358], [6.933, 4.412, 0.127], [10.122, 8.202, 5.338], [2.266, 6.085, 8.595], [8.662, 3.106, 1.674], [0.42, 0.933, 0.188], [3.666, 3.248, 3.114], [2.755, 1.356, 7.93], [7.977, 2.331, 5.988], [10.13, 4.684, 9.732], [5.107, 8.714, 4.329], [2.8, 0.886, 2.419], [5.097, 9.135, 6.916], [3.803, 5.898, 3.973], [0.618, 3.401, 7.205], [5.701, 3.26, 8.169], [0.222, 0.618, 6.27], [6.028, 6.047, 6.041], [1.722, 5.76, 5.888], [5.638, 1.462, 5.292], [6.98, 8.215, 1.752]], "N": [[8.712, 10.185, 2.528], [0.453, 8.563, 3.629], [8.908, 1.676, 0.342], [0.146, 1.034, 4.457], [1.234, 0.274, 1.762], [8.488, 7.366, 1.099], [8.821, 4.688, 0.791], [8.92, 0.868, 7.381], [2.35, 7.553, 1.677], [4.944, 2.925, 4.403], [3.512, 9.805, 7.76], [10.116, 6.467, 5.98], [8.609, 8.143, 8.204], [8.556, 9.05, 5.6], [5.305, 7.703, 1.209]], "O": [[9.11, 3.324, 6.903], [7.518, 9.427, 0.22], [3.903, 9.775, 2.835], [6.32, 2.31, 6.734], [6.608, 8.815, 3.407], [4.193, 7.531, 3.462], [6.425, 5.962, 9.681], [7.271, 1.184, 4.729], [6.488, 1.153, 1.546], [2.035, 6.536, 4.229], [0.481, 3.92, 5.025], [5.318, 4.758, 7.057], [0.455, 6.062, 2.224], [4.987, 0.837, 9.551], [10.13, 9.294, 10.164], [3.458, 4.908, 2.444], [0.173, 3.108, 8.987], [3.856, 2.129, 1.734], [7.393, 3.38, 8.912], [3.936, 2.636, 7.483], [7.737, 6.009, 6.423], [7.838, 3.731, 4.786], [4.848, 10.114, 5.365], [2.661, 6.943, 6.971], [5.614, 5.511, 4.359], [6.89, 3.696, 2.028], [5.328, 7.693, 5.898], [10.043, 3.017, 2.674], [9.532, 5.752, 8.54], [6.573, 9.828, 7.404], [5.304, 3.48, 9.985], [1.436, 1.845, 6.814], [0.974, 9.218, 6.446], [5.11, 8.235, 8.858], [3.165, 4.775, 5.235], [1.7, 4.761, 7.435], [3.763, 6.133, 9.79], [8.473, 5.805, 3.43], [1.544, 5.227, 10.084], [2.233, 2.322, 3.569], [1.8, 0.918, 9.353], [3.407, 9.31, 0.398], [1.728, 7.817, 9.072]], "Si": [[8.132, 9.541, 7.179], [8.98, 6.64, 7.351], [0.115, 10.144, 3.055], [3.897, 8.357, 1.955], [9.054, 5.98, 1.916], [1.261, 7.263, 2.996], [4.294, 9.653, 9.291], [7.916, 0.55, 1.158], [0.627, 2.613, 3.995], [8.768, 8.368, 9.934], [5.208, 6.943, 9.921]]}}, "structure_relaxed_by_dft": {"cubic_cell_side_angstrom": 10.214, "positions_angstrom": {"Al": [[2.162, 8.538, 7.515], [8.784, 2.328, 8.615], [6.439, 4.009, 3.755], [4.262, 3.707, 6.054], [7.851, 9.863, 4.137], [5.234, 1.971, 0.645], [2.705, 5.764, 1.039], [8.992, 5.105, 5.045], [1.634, 8.82, 0.364], [6.928, 4.413, 0.122], [10.116, 8.194, 5.34], [2.277, 6.08, 8.589], [8.658, 3.102, 1.675], [0.423, 0.935, 0.191], [3.674, 3.247, 3.106], [2.751, 1.363, 7.932], [7.97, 2.331, 5.994], [10.13, 4.681, 9.722], [5.075, 8.735, 4.303], [2.808, 0.883, 2.417], [5.087, 9.127, 6.908], [3.806, 5.893, 3.977], [0.621, 3.406, 7.183], [5.693, 3.263, 8.167], [0.225, 0.616, 6.269], [6.018, 6.056, 6.044], [1.727, 5.757, 5.886], [5.639, 1.464, 5.286], [6.977, 8.213, 1.747]], "N": [[8.712, 10.186, 2.539], [0.456, 8.553, 3.631], [8.911, 1.674, 0.345], [0.176, 1.027, 4.458], [1.242, 0.256, 1.76], [8.488, 7.361, 1.103], [8.817, 4.684, 0.784], [8.915, 0.867, 7.373], [2.351, 7.543, 1.674], [4.946, 2.925, 4.403], [3.507, 9.808, 7.757], [10.113, 6.457, 5.982], [8.6, 8.145, 8.199], [8.548, 9.038, 5.596], [5.309, 7.691, 1.199]], "O": [[9.103, 3.33, 6.905], [7.511, 9.418, 0.235], [3.91, 9.762, 2.841], [6.31, 2.318, 6.731], [6.592, 8.821, 3.394], [4.192, 7.518, 3.449], [6.436, 5.963, 9.656], [7.277, 1.178, 4.74], [6.493, 1.165, 1.544], [2.036, 6.523, 4.228], [0.489, 3.909, 5.05], [5.315, 4.763, 7.058], [0.456, 6.054, 2.223], [4.992, 0.84, 9.55], [10.122, 9.292, 10.161], [3.475, 4.906, 2.439], [0.173, 3.107, 8.976], [3.865, 2.122, 1.734], [7.387, 3.364, 8.916], [3.929, 2.641, 7.481], [7.732, 6.014, 6.418], [7.83, 3.728, 4.794], [4.839, 10.122, 5.363], [2.662, 6.945, 6.968], [5.612, 5.508, 4.365], [6.883, 3.712, 2.028], [5.318, 7.696, 5.879], [10.027, 3.018, 2.69], [9.525, 5.763, 8.549], [6.561, 9.823, 7.399], [5.293, 3.494, 9.977], [1.431, 1.841, 6.817], [0.961, 9.207, 6.449], [5.096, 8.229, 8.836], [3.167, 4.773, 5.241], [1.697, 4.765, 7.436], [3.766, 6.131, 9.78], [8.467, 5.798, 3.431], [1.546, 5.225, 10.079], [2.232, 2.332, 3.551], [1.805, 0.909, 9.357], [3.414, 9.303, 0.403], [1.728, 7.814, 9.078]], "Si": [[8.119, 9.54, 7.171], [8.974, 6.642, 7.351], [0.123, 10.136, 3.058], [3.901, 8.342, 1.943], [9.05, 5.971, 1.915], [1.265, 7.253, 2.995], [4.291, 9.656, 9.284], [7.92, 0.55, 1.165], [0.633, 2.613, 4.003], [8.763, 8.359, 9.93], [5.213, 6.94, 9.903]]}}, "run_times": ["melt and quench on the learned potential PET-MAD-S 1.6 (with VASP's single points, to correct its pressure), 6 runs (98 to 100 atoms): 2,518 to 10,465 s each on 4 vCPUs (AMD EPYC, Intel Xeon).", "r²SCAN+rVV10 relaxation in VASP, 6 runs (98 to 100 atoms): 286 to 575 s each on 16 vCPUs (AMD EPYC).", "r²SCAN response to a field in VASP, 4 runs (98 to 100 atoms): 375 to 725 s each on 16 vCPUs (AMD EPYC, Intel Xeon).", "r²SCAN+rVV10 force constants in VASP, 4 runs (98 to 100 atoms): 345 to 1,360 s each on 16 vCPUs (AMD EPYC, Intel Xeon).", "r²SCAN+rVV10 elastic constants in VASP, 6 runs (98 to 100 atoms): 436 to 1,611 s each on 16 vCPUs (AMD EPYC, Intel Xeon).", "HSE06 levels in VASP, 4 runs (98 to 100 atoms): 85 to 122 s each on 16 vCPUs (AMD EPYC, Intel Xeon).", "r²SCAN optical spectrum in VASP, 4 runs (98 to 100 atoms): 289 to 786 s each on 16 vCPUs (AMD EPYC, Intel Xeon)."]}